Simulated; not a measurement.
{"property": "how strain changes a hop's barrier", "host": "C54 TiSi2", "formula": "TiSi2", "defect": "an interstitial He", "symbol": "He_i", "method": "Plane-wave PAW DFT, in a supercell of 96 sites with 4×4×4 k-points, Methfessel–Paxton smearing of 0.2 eV and the defect's own symmetry, at 0 K and without vibrations, dispersion or spin–orbit coupling. The starts are the lowest form and the highest saddle of the lowest path for long-range travel that a search with elastic bands had found in r²SCAN, without strain and with an older build. PBEsol relaxed the atoms to 0.005 eV/Å without strain, and to 0.01 at each strain of the series. The saddle, to twice those forces, came from a minimum-mode search on 2×2×2 k-points that tested its curvature and order once but not its ends, and was mostly followed by relaxations across that mode and our own Newton steps along it. r²SCAN and RPBE each moved the atoms again, without strain. Each method has its own lattice and elastic constants, and its cutoff's middle is 390 eV in PBEsol, 450 eV in r²SCAN and 390 eV in RPBE. Each relaxed cell was searched for lower electronic states of that symmetry. A strained one starts from the unstrained structure and magnetic order, so another form may come lower under strain. Dipoles come from the stress less the perfect supercell's, averaged over the defect's own symmetry.", "known_error": "This kind missed its check against measurements. The main methods missed five measured migration volumes, all small and four of them in metals, by 93% of their mean size on average, and one in its sign. PBEsol came within 15% on average of ten activation volumes of diffusion in Cu, Ag, Au and Al, but those are mostly the vacancy's formation. Five interstitials' anisotropies at rest in bcc metals came within 4% on average, though four were measured only as one range. No compound or saddle's anisotropy was checked. The k-mesh suits the barrier and the migration volume, in which its error mostly cancels, but is coarse for each state's own relaxation volume and dipole. ", "definitions": "Strain and stress are positive in tension. The conventional cell's a lies along x and its b in the plane of x and y, and tensors are listed as xx, yy, zz, yz, xz and xy. The elastic dipole is minus the formation energy's slope in the strain, with the atoms' chemical potentials fixed. The relaxation volume is that energy's slope in the pressure, where 1 Å³ is 6.24 meV/GPa. It's the crystal's change of volume at a fixed number of sites. An atom's listed neighbours are only its nearest, and may leave out bonds that are over about a tenth longer. The barrier is the saddle's energy over the lowest form's, which needn't lie beside it, and leaves out the defect's formation. The migration dipole is the saddle's less the mean over the lowest form's orientations, and a positive migration volume means that pressure raises the barrier. Under biaxial strain the crystal is a film on the named plane with a free face, and under uniaxial stress a bar along the named direction with free sides, both by linear elasticity.", "notes": ["In this host the slopes under biaxial strain or uniaxial stress may depend on the k-mesh. In three of eight repeats on a finer k-mesh in non-cubic metals, a single defect's slope under biaxial strain or uniaxial stress moved by 12 to 17%, while its volume held.", "Another saddle on the path lay within 0.15 eV of this one, and could become the highest under strain.", "Another form lay within 0.15 eV of the lowest, and could fall below it under strain."], "host_crystal": {"space_group": "Fddd", "a_b_c_Å": {"PBEsol": [4.761, 8.179, 8.499], "r²SCAN": [4.779, 8.228, 8.52], "RPBE": [4.836, 8.321, 8.611]}, "volume_per_atom_Å3": {"PBEsol": 13.79, "r²SCAN": 13.96, "RPBE": 14.44}, "bulk_modulus_GPa": {"PBEsol": 151, "r²SCAN": 147, "RPBE": 133}, "elastic_constants_in_PBEsol_GPa": {"C11": 336, "C12": 31, "C13": 87, "C22": 338, "C23": 27, "C33": 428, "C44": 76, "C55": 111, "C66": 124}}, "lowest_form": {"structure_in_PBEsol": {"point_group_within_0.04_Å": "1", "in_words": "One He has 1 Ti at 1.72 Å, and lies 1.14 Å from a site of Si, which in the perfect crystal has 10 neighbours at a mean 2.65 Å. One Si has 1 He at 2.00 Å, 2 Si at 2.30 to 2.32 Å, 4 Ti at 2.47 to 2.57 Å and 1 Si at 2.52 Å, and lies 0.88 Å from a site of Si, which in the perfect crystal has 10 neighbours at a mean 2.65 Å.", "nearest_atoms_Å": ["He -0.76 0.58 0.30", "Si 0.76 -0.58 -0.30", "Ti -2.32 1.26 0.09", "Si 1.35 0.67 -2.17", "Si 2.71 -1.69 0.17", "Ti 0.10 -2.93 0.08", "Si 1.28 -2.26 -2.10", "Ti 2.50 1.22 0.07", "Ti 1.31 -0.83 2.19", "Ti -1.07 -0.84 -2.08"]}, "Bader_charges_and_volumes_in_PBEsol": "He -0.16 e and 4.2 Å³; Si -0.56 e and 15.4 Å³; the perfect host's Si -0.54 e and 15.6 Å³; the perfect host's Ti +1.08 e and 10.2 Å³", "elastic_dipole_eV": {"PBEsol": [9.7, 9.0, 9.1, -0.3, -0.3, -2.4], "r²SCAN": [11.1, 9.8, 10.4, -0.2, 0.1, -2.4], "RPBE": [10.6, 9.3, 9.9, -0.1, -0.1, -2.3]}, "relaxation_volume_Å3": {"PBEsol": 9.8, "r²SCAN": 11.3, "RPBE": 11.9}}, "saddle": {"structure_in_PBEsol": {"point_group_within_0.04_Å": "-1", "in_words": "One He lies between the sites, with 2 Si at 1.96 Å. One Si has 1 He at 1.96 Å, 2 Si at 2.32 to 2.40 Å, 3 Ti at 2.47 to 2.55 Å and 1 Si at 2.57 Å, and lies 0.75 Å from a site of Si, which in the perfect crystal has 10 neighbours at a mean 2.65 Å. The host's other largest moves are Si by 0.74 Å.", "nearest_atoms_Å": ["Si -0.56 0.33 0.74", "He 0.56 -0.33 -0.74", "Si 1.67 -0.98 -2.21", "Si -1.34 -0.81 2.60", "Si -2.58 1.52 0.27", "Ti 1.16 0.70 2.47", "Ti -2.44 -1.34 0.34", "Ti -0.04 2.76 0.31", "Si -1.22 2.09 2.48"]}, "Bader_charges_and_volumes_in_PBEsol": "He -0.17 e and 4.7 Å³; Si -0.52 e and 15.4 Å³", "elastic_dipole_eV": {"PBEsol": [12.7, 7.7, 10.4, -2.0, -0.4, -3.1], "r²SCAN": [14.2, 9.9, 11.0, -2.2, -0.1, -3.1], "RPBE": [13.8, 9.1, 10.6, -1.9, -0.3, -2.9]}, "relaxation_volume_Å3": {"PBEsol": 10.7, "r²SCAN": 12.7, "RPBE": 13.4}}, "hop": {"largest_moves_between_its_ends": "He by (0.6, -0.6, 1.7) Å", "barrier_eV": {"PBEsol": 0.32, "r²SCAN": 0.26, "RPBE": 0.22}, "migration_dipole_eV": {"PBEsol": [2.9, -1.3, 1.3, -2.0, -0.4, -3.1], "r²SCAN": [3.1, 0.1, 0.6, -2.2, -0.1, -3.1], "RPBE": [3.1, -0.2, 0.8, -1.9, -0.3, -2.9]}, "migration_volume_Å3": {"PBEsol": 0.9, "r²SCAN": 1.4, "RPBE": 1.4}, "slopes_of_the_barrier": {"meV_per_%_of_biaxial_strain": {"(0 0 1)": {"PBEsol": -13, "r²SCAN": -31, "RPBE": -27}}, "meV_per_%_of_strain_under_uniaxial_stress": {"[1 0 0]": {"PBEsol": -28, "r²SCAN": -30, "RPBE": -30}}}, "classical_rates_with_an_assumed_prefactor_of_1e13_per_s": {"at_400_°C": {"log10_of_hops_per_s": {"PBEsol": 10.6, "r²SCAN": 11.0, "RPBE": 11.4}, "factor_at_1_GPa_of_pressure": {"PBEsol": 0.91, "r²SCAN": 0.86, "RPBE": 0.86}, "range_of_the_methods_in_decades": 0.7}}}, "agreement_of_the_methods": "Each of the defect's volumes and slopes has 3 methods. Of the 5 that aren't close to zero, they agree on every sign, and their range is a median 20% of the largest size.", "series_in_PBEsol": {"hydrostatic_pressure": {"volume_change_%": [-1.5, 0.0, 1.5], "pressure_GPa": [2.35, 0.0, -2.19], "lowest_form": {"mean_distance_from_He_to_its_1_nearest_Ti_Å": [1.707, 1.715, 1.723]}, "saddle": {"mean_distance_from_He_to_its_2_nearest_Si_Å": [1.935, 1.961, 1.989]}, "barrier_eV": [0.328, 0.316, 0.303]}, "biaxial_strain_on_(0 0 1)": {"strain_%": [-2.0, -1.0, 0.0, 1.0, 2.0], "stress_GPa": [-7.89, -3.73, 0.0, 3.33, 6.28], "volume_change_per_unit_strain": 1.73, "lowest_form": {"mean_distance_from_He_to_its_1_nearest_Ti_Å": [1.704, 1.707, 1.715, 1.724, 1.736]}, "saddle": {"mean_distance_from_He_to_its_2_nearest_Si_Å": [1.899, 1.928, 1.961, 1.996, 2.034]}, "barrier_eV": [0.319, 0.323, 0.316, 0.297, 0.268]}, "uniaxial_stress_along_[1 0 0]": {"strain_%": [-1.0, 0.0, 1.0], "stress_GPa": [-3.27, 0.0, 3.06], "volume_change_per_unit_strain": 0.73, "lowest_form": {"mean_distance_from_He_to_its_1_nearest_Ti_Å": [1.706, 1.715, 1.723]}, "saddle": {"mean_distance_from_He_to_its_2_nearest_Si_Å": [1.951, 1.961, 1.972]}, "barrier_eV": [0.344, 0.316, 0.288]}}, "run_times": ["PBEsol relaxation and search for lower states of the perfect supercell, in the DFT code (96 atoms): 91 s on 32 vCPUs (AMD EPYC).", "PBEsol relaxation and search for lower states, in the DFT code (97 atoms): 159 s on 32 vCPUs (AMD EPYC).", "PBEsol relaxations and searches for lower states under strain of the perfect supercell, in the DFT code, 3 runs (96 atoms): 197 to 378 s each on 32 vCPUs (AMD EPYC).", "PBEsol relaxations and searches for lower states under strain, in the DFT code, 3 runs (97 atoms): 504 to 1,335 s each on 32 vCPUs (Intel Xeon).", "PBEsol saddle search, in the DFT code (97 atoms): 171 s on 32 vCPUs (Intel Xeon).", "PBEsol saddle search and search for lower states, in the DFT code (97 atoms): 354 s on 32 vCPUs (Intel Xeon).", "PBEsol saddle searches and searches for lower states under strain, in the DFT code, 3 runs (97 atoms): 464 to 657 s each on 32 vCPUs (AMD EPYC, Intel Xeon).", "r²SCAN relaxation and search for lower states of the perfect supercell, in the DFT code (96 atoms): 160 s on 32 vCPUs (AMD EPYC).", "r²SCAN relaxation and search for lower states, in the DFT code (97 atoms): 299 s on 32 vCPUs (AMD EPYC).", "r²SCAN saddle search and search for lower states, in the DFT code (97 atoms): 266 s on 32 vCPUs (AMD EPYC).", "RPBE relaxation and search for lower states of the perfect supercell, in the DFT code (96 atoms): 89 s on 32 vCPUs (AMD EPYC).", "RPBE relaxation and search for lower states, in the DFT code (97 atoms): 388 s on 32 vCPUs (Intel Xeon).", "RPBE saddle search and search for lower states, in the DFT code (97 atoms): 443 s on 32 vCPUs (Intel Xeon)."]}